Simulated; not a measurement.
{"formula": "BSe", "space_group": "Fmm2", "property": "refractive index and optical absorption", "method": {"name": "r²SCAN+rVV10 by independent particles, moved to HSE06's gap, without excitons, local fields, phonons or spin–orbit coupling", "program": "dft", "known_error": "In our tests on 54 crystals with direct gaps over 1.2 eV, it missed the refractive index measured below the gap by 3% on average, while Abbe numbers were about a quarter too high, and absorption near the edge was often only half the measured."}, "notes": ["Local fields would lower the index and the absorption most for light polarised perpendicular to its layers. In our tests on four layered semiconductors, that index less the one within the layers was 0.2 to 0.6 too high, so a large birefringence may be half the real one, and a small one many times too small or of the wrong sign.", "The onsets share the error of HSE06's gap. In our tests on 150 semiconductors to which it gave 1 to 4 eV, HSE06 missed the measured gap by 0.3 eV on average, and was up to about 1 eV too narrow in ionic ones.", "Coordinates of k are in the reciprocal axes of the conventional cell.", "The remaining notes are on the crystal's structure and ground state.", "The gap in r²SCAN+rVV10 is typically 20 to 30% too narrow, by our tests."], "values": {"refractive_index_at_long_wavelengths": 2.53, "electronic_permittivity": 6.4, "refractive_index_at_589_nm": 2.63, "refractive_index_at_589_nm_by_polarisation": {"along a": 2.77, "along b": 2.32, "along c": 2.77}, "birefringence_at_long_wavelengths": 0.412, "birefringence_at_589_nm": 0.457, "abbe_number": 21, "onset_of_direct_absorption_at_1_per_μm_eV": 4.0, "onset_above_band_gap_eV": 1.29, "onset_of_direct_absorption_at_10_per_μm_eV": 4.31, "direct_absorption_at_589_nm_per_μm": 0, "efficiency_of_an_ideal_solar_cell_0.5_μm_thick_by_direct_absorption_percent": 0.0}, "structure": {"cell": {"a": 3.239, "b": 14.529, "c": 5.601}, "sites": [["B", "8c", 0, 0.0588, 0], ["Se", "8c", 0, 0.1233, 0.3335]], "relaxed_in": "r²SCAN+rVV10", "starting_structure": "a calculated one from the Alexandria database"}, "ground_state": {"method": "r²SCAN+rVV10", "program": "dft", "energy_above_hull_meV_per_atom": 33, "magnetic_order": "none"}, "notes_on_the_results": {"notes": ["Every transition is moved up by 0.71 eV, which makes the least direct gap 3.97 eV, as in HSE06. The band gap in HSE06 is 2.71 eV, and without phonons nothing is absorbed between the two.", "The transition across r²SCAN+rVV10's least direct gap, at a point near k = (0, 1, 0.27), is weak: its Kane energy 2|p|²/m is 0.79 eV, as a mean over polarisations (0.00 along a, 0.00 along b and 2.4 along c). The first transition at that point whose mean Kane energy is 1 eV or more lies 1.06 eV higher.", "Some polarisation reaches 1 per μm at 3.98 eV, and at 4.08 eV all of them do, a spread of 0.10 eV. By axis, it is first reached at 4.01 eV along a, 4.08 eV along b and 3.98 eV along c.", "Up to 11 eV, the mean ε₂, smoothed by 0.1 eV, has a peak of 24 at 6.6 eV.", "Sunlight (AM1.5G) offers 3.9 mA/cm² above the band gap of 2.71 eV, of which a film 500 nm thick on a mirror, with no reflection at its front, absorbs 0.0 by direct transitions. With only the radiative loss of a perfect absorber with that gap, a film's efficiency would be 0.0%. With so indirect a gap a real film also absorbs with a phonon's help, as silicon does, and could be far more efficient.", "The remaining notes are on the crystal's structure and ground state.", "The crystal lies 33 meV per atom above another structure of this formula, one from our own calculations in space group C2/m."]}, "run_times": {"this_property": ["HSE06 single point with band energies (4 atoms, 147 k-points, bands at 9 k-points): 9 s on 16 vCPUs (AMD EPYC).", "r²SCAN+rVV10 single point with independent-particle optics (4 atoms, 240 k-points, 60-point k-mesh for the optics, 34 bands, k·p interpolation between the k-points): 18 s on 4 vCPUs (AMD EPYC).", "r²SCAN+rVV10 single point with independent-particle optics (4 atoms, 240 k-points, 1 k-point for the optics, 8 empty bands): 10 s on 4 vCPUs (AMD EPYC).", "Together these used 4.3 vCPU-minutes."]}}